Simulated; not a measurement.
{"formula": "Mg2AlTaN4", "space_group": "Pmn2_1", "property": "refractive index and optical absorption", "method": {"name": "r²SCAN by independent particles, moved to HSE06's gap, without excitons, local fields, phonons or spin–orbit coupling", "program": "dft", "known_error": "In our tests on 54 crystals with direct gaps over 1.2 eV, it missed the refractive index measured below the gap by 3% on average, while Abbe numbers were about a quarter too high, and absorption near the edge was often only half the measured."}, "notes": ["Coordinates of k are in the reciprocal axes of the conventional cell.", "The remaining notes are on the crystal's structure and ground state.", "The gap in r²SCAN is typically 20 to 30% too narrow, by our tests."], "caution": "Some of these results are doubtful; see the notes after them.", "structure": {"cell": {"a": 6.572, "b": 5.822, "c": 5.156}, "sites": [["Mg", "4b", 0.2498, 0.1669, 0], ["Al", "2a", 0, 0.3327, 0.4915], ["Ta", "2a", 0, 0.6586, 0.9934], ["N", "2a", 0, 0.3492, 0.1252], ["N", "2a", 0, 0.6388, 0.6194], ["N", "4b", 0.2466, 0.1827, 0.589]], "relaxed_in": "r²SCAN", "starting_structure": "a calculated one from the Alexandria database"}, "values": {"refractive_index_at_long_wavelengths": 2.17, "electronic_permittivity": 4.72, "refractive_index_at_589_nm": 2.23, "refractive_index_at_589_nm_by_polarisation": {"along a": 2.23, "along b": 2.19, "along c": 2.27}, "birefringence_at_long_wavelengths": 0.066, "birefringence_at_589_nm": 0.076, "abbe_number": 29, "onset_of_direct_absorption_at_1_per_μm_eV": 5.14, "onset_above_band_gap_eV": 0.47, "onset_of_direct_absorption_at_10_per_μm_eV": 5.61, "direct_absorption_at_589_nm_per_μm": 0, "efficiency_of_an_ideal_solar_cell_0.5_μm_thick_by_direct_absorption_percent": 0.0}, "ground_state": {"method": "r²SCAN", "program": "dft", "energy_above_hull_meV_per_atom": 54, "magnetic_order": "none"}, "notes_on_the_results": {"notes": ["Every transition is moved up by 0.76 eV, which makes the least direct gap 4.85 eV, as in HSE06. The band gap in HSE06 is 4.67 eV, and without phonons nothing is absorbed between the two.", "The transition across r²SCAN's least direct gap, at a point near k = (0, 0.28, 0), is weak: its Kane energy 2|p|²/m is 0.15 eV, as a mean over polarisations (0.46 along a, 0.00 along b and 0.00 along c). The first transition at that point whose mean Kane energy is 1 eV or more lies 1.34 eV higher.", "Some polarisation reaches 1 per μm at 4.98 eV, and at 5.39 eV all of them do, a spread of 0.40 eV. By axis, it is first reached at 4.98 eV along a, 5.39 eV along b and 5.22 eV along c.", "Up to 12 eV, the mean ε₂, smoothed, has a peak of 9.0 at 7.6 eV.", "Spin–orbit coupling, which is left out, narrows the least direct gap by 0.08 eV, and may move the onsets by as much.", "The onsets share the error of HSE06's gap. In our tests on crystals other than halides to which it gave 4 to 6 eV, HSE06 missed 14 measured band gaps by 0.4 eV on average, nearly always too narrow, and 28 edges of absorption by as much, either way."]}, "run_times": {"this_property": ["HSE06 single point with band energies (16 atoms, 36 k-points, bands at 9 k-points): 33 s on 16 vCPUs (AMD EPYC).", "r²SCAN single point with independent-particle optics, 2 runs (16 atoms, 96 k-points): 22 s (1 k-point for the optics, 37 empty bands) and 2.8 min (55 empty bands) on 4 vCPUs (AMD EPYC).", "Together these used 21 vCPU-minutes."]}}